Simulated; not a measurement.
{"formula": "CsYVBr6", "space_group": "P312", "property": "refractive index and optical absorption", "method": {"name": "r²SCAN+U+rVV10 by independent particles, moved to HSE06's gap, without excitons, local fields, phonons or spin–orbit coupling", "program": "dft", "known_error": "We have no test on magnets, and in our tests on 54 other crystals with direct gaps over 1.2 eV, it missed the refractive index measured below the gap by 3% on average."}, "notes": ["In a magnet one shift for all transitions is crude, and those within an ion's own shell, which colour many such crystals, are missing.", "The onsets share the error of HSE06's gap. In our tests on 44 magnetic insulators of 3d metals, HSE06 missed the measured gap, mostly an edge of absorption, by 0.7 eV on average, and was usually too wide.", "Coordinates of k are in the reciprocal axes of the conventional cell.", "The remaining notes are on the crystal's structure and ground state.", "In our tests on five chlorides and bromides, the gap in r²SCAN with a U was up to 1.5 eV too narrow.", "r²SCAN+U+rVV10 can choose the wrong magnetic order, or give one to a crystal that really has none."], "caution": "The crystal's structure or ground state is in some doubt; see the notes after the results.", "values": {"refractive_index_at_long_wavelengths": 1.73, "electronic_permittivity": 3.01, "refractive_index_at_589_nm": 1.77, "refractive_index_at_589_nm_by_polarisation": {"across c": 1.77, "along c": 1.76}, "birefringence_at_long_wavelengths": 0.013, "birefringence_at_589_nm": 0.017, "abbe_number": 31, "onset_of_direct_absorption_at_1_per_μm_eV": 4.18, "onset_above_band_gap_eV": 0.17, "onset_of_direct_absorption_at_10_per_μm_eV": 5.91, "direct_absorption_at_589_nm_per_μm": 0, "efficiency_of_an_ideal_solar_cell_0.5_μm_thick_by_direct_absorption_percent": 0.0}, "structure": {"cell": {"a": 6.955, "c": 8.186}, "sites": [["Cs", "1a", 0, 0, 0], ["Y", "1d", "1/3", "2/3", 0.5], ["V", "1f", "2/3", "1/3", 0.5], ["Br", "6l", 0.3685, 0.0146, 0.3083]], "relaxed_in": "r²SCAN+U+rVV10 (U = 1 eV on V)", "starting_structure": "a calculated one from the Alexandria database"}, "ground_state": {"method": "r²SCAN+U+rVV10", "program": "dft", "energy_above_hull_meV_per_atom": 51, "magnetic_order": "ferromagnetic", "kind_of_order_is_decided_in_this_method": false}, "notes_on_the_results": {"notes": ["Every transition is moved up by 0.96 eV, which makes the least direct gap 4.15 eV, as in HSE06. The band gap in HSE06 is 4.01 eV, and without a phonon or the flip of a spin nothing is absorbed between the two.", "The transition across r²SCAN+U+rVV10's least direct gap, at a point near k = (0.29, 0.26, 0.33), is forbidden or nearly so: its Kane energy 2|p|²/m is under 0.01 eV. The first transition at that point whose mean Kane energy is 1 eV or more lies 2.07 eV higher.", "Some polarisation reaches 1 per μm at 4.18 eV, and at 4.35 eV all of them do, a spread of 0.18 eV. By axis, it is first reached at 4.18 eV across c and 4.35 eV along c.", "Up to 11 eV, the mean ε₂, smoothed by 0.1 eV, has peaks of 0.25 at 4.4 eV, 3.1 at 6.4 eV, 3.9 at 7.9 eV and 3.7 at 9.0 eV.", "The remaining notes are on the crystal's structure and ground state.", "The magnetic order is undecided, since the lowest states are too close to rank with confidence."]}, "run_times": {"this_property": ["HSE06 single point with band energies (9 atoms, 3×3×3 k-mesh, bands at 5 k-points, spin-polarised): 1.7 min on 16 vCPUs (Intel Xeon).", "r²SCAN+U+rVV10 single point with independent-particle optics (9 atoms, 150 k-points, 75-point k-mesh for the optics, 107 bands, k·p interpolation between the k-points, spin-polarised): 43 s on 16 vCPUs (Intel Xeon).", "r²SCAN+U+rVV10 single point with independent-particle optics (9 atoms, 150 k-points, 1 k-point for the optics, 34 empty bands, spin-polarised): 40 s on 16 vCPUs (Intel Xeon).", "Together these used 50 vCPU-minutes."]}}